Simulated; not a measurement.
{"formula": "CsLi2ScI6", "space_group": "R-3", "property": "refractive index and optical absorption", "method": {"name": "r²SCAN+rVV10 by independent particles, moved to HSE06's gap, without excitons, local fields, phonons or spin–orbit coupling", "program": "dft", "known_error": "In our tests on 54 crystals with direct gaps over 1.2 eV, it missed the refractive index measured below the gap by 3% on average, while Abbe numbers were about a quarter too high, and absorption near the edge was often only half the measured."}, "notes": ["If p, d or f levels of I form a band edge, spin–orbit coupling mixes them, which can brighten a weak or forbidden transition, though not one that parity forbids, and can shrink the spread between polarisations.", "The onsets share the error of HSE06's gap. In our tests on 150 semiconductors to which it gave 1 to 4 eV, HSE06 missed the measured gap by 0.3 eV on average, and was up to about 1 eV too narrow in ionic ones.", "The remaining notes are on the crystal's structure and ground state.", "The gap of a halide in r²SCAN+rVV10 is typically 25 to 35% too narrow, by our tests.", "With spin–orbit coupling a gap in r²SCAN+rVV10 is usually too narrow, so it needn't be nearer the real one than the gap without."], "caution": "Some of these results are doubtful; see the notes after them.", "structure": {"cell": {"a": 7.321, "c": 27.101}, "sites": [["Cs", "3a", 0, 0, 0], ["Li", "6c", 0, 0, 0.1669], ["Sc", "3b", 0, 0, 0.5], ["I", "18f", 0.0067, 0.3264, 0.4387]], "relaxed_in": "r²SCAN+rVV10", "starting_structure": "a calculated one from the Alexandria database"}, "values": {"refractive_index_at_long_wavelengths": 1.89, "electronic_permittivity": 3.57, "refractive_index_at_589_nm": 1.96, "refractive_index_at_589_nm_by_polarisation": {"across c": 1.97, "along c": 1.94}, "birefringence_at_long_wavelengths": 0.025, "birefringence_at_589_nm": 0.037, "abbe_number": 16, "onset_of_direct_absorption_at_1_per_μm_eV": 3.58, "onset_above_band_gap_eV": 0.08, "onset_of_direct_absorption_at_10_per_μm_eV": 3.7, "direct_absorption_at_589_nm_per_μm": 0, "efficiency_of_an_ideal_solar_cell_0.5_μm_thick_by_direct_absorption_percent": 0.9}, "ground_state": {"method": "r²SCAN+rVV10", "program": "dft", "energy_above_hull_meV_per_atom": 41, "magnetic_order": "none"}, "notes_on_the_results": {"notes": ["Every transition is moved up by 0.83 eV, which makes the least direct gap 3.56 eV, as in HSE06. The band gap in HSE06 is 3.49 eV, and without phonons nothing is absorbed between the two.", "The transition across r²SCAN+rVV10's least direct gap, at Γ, is weak: its Kane energy 2|p|²/m is 0.39 eV, as a mean over polarisations (0.59 across c and 0.00 along c). That is summed over the 2 transitions within about 0.03 eV of the lowest. The first transition at that point whose mean Kane energy is 1 eV or more lies 1.11 eV higher.", "Some polarisation reaches 1 per μm at 3.57 eV, and at 3.68 eV all of them do, a spread of 0.11 eV. By axis, it is first reached at 3.57 eV across c and 3.68 eV along c.", "Up to 11 eV, the mean ε₂, smoothed by 0.1 eV, has 5 peaks, of which the lowest in energy and the most prominent are 1.7 at 3.8 eV, 2.7 at 4.4 eV, 2.4 at 5.4 eV and 5.9 at 9.2 eV.", "Spin–orbit coupling, which is left out, narrows the least direct gap by 0.37 eV, and may move the onsets by as much. A solar cell's efficiency could be far from this one."]}, "run_times": {"this_property": ["HSE06 single point with band energies (10 atoms, 25 k-points, bands at 5 k-points): 39 s on 16 vCPUs (Intel Xeon).", "r²SCAN+rVV10 single point with independent-particle optics (10 atoms, 49 k-points, 139 bands, k·p interpolation between the k-points): 81 s on 4 vCPUs (Intel Xeon).", "r²SCAN+rVV10 single point with independent-particle optics (10 atoms, 49 k-points, 1 k-point for the optics, 32 empty bands): 55 s on 4 vCPUs (Intel Xeon).", "Together these used 19 vCPU-minutes."]}}